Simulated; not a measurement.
{"formula": "CsInS2", "space_group": "C2/c", "property": "spin–orbit splittings at the band edges", "method": {"name": "r²SCAN with spin–orbit coupling", "program": "dft", "known_error": "In our tests on 11 semiconductors with no atom heavier than tellurium, r²SCAN's split-off energies were typically 5% under the measured ones (in Carrier and Wei, arXiv:cond-mat/0403409), while its gaps are usually too narrow, and its spin splittings have had only one test against measurement (Sakano et al., arXiv:1205.3005)."}, "notes": ["The bands, and so the gap, were made self-consistent with spin–orbit coupling, with no atom moved.", "The crystal has an inversion, which with time reversal keeps every level twofold, so no band's spins are split.", "The remaining notes are on the crystal's structure and ground state.", "The gap in r²SCAN+rVV10 is typically 20 to 30% too narrow, by our tests."], "caution": "The crystal's structure or ground state is in some doubt; see the notes after the results.", "structure": {"cell": {"a": 11.171, "b": 11.171, "c": 16.389, "beta": 99.84}, "sites": [["Cs", "8f", 0.036, 0.1875, 0.3925], ["Cs", "8f", 0.2143, 0.4379, 0.1072], ["In", "8f", 0.103, 0.1881, 0.665], ["In", "8f", 0.1455, 0.4365, 0.8352], ["S", "4e", 0, 0.4291, 0.25], ["S", "4e", 0, 0.9462, 0.25], ["S", "8f", 0.0446, 0.3123, 0.9286], ["S", "8f", 0.2058, 0.0625, 0.573], ["S", "8f", 0.2414, 0.1877, 0.2498]], "relaxed_in": "r²SCAN+rVV10", "starting_structure": "a calculated one from the Materials Project"}, "values": {"r²SCAN_gap_without_the_coupling_eV": 2.82, "r²SCAN_gap_with_the_coupling_eV": 2.79, "valence_top_at": "Γ", "conduction_bottom_at": "Γ", "valence_spin_splitting_meV": 0, "valence_spin_splitting_coefficient_α_eV_Å": 0, "conduction_spin_splitting_meV": 0, "conduction_spin_splitting_coefficient_α_eV_Å": 0}, "ground_state": {"method": "r²SCAN+rVV10", "program": "dft", "energy_above_hull_meV_per_atom": 0, "magnetic_order": "none"}, "notes_on_the_results": {"notes": ["Without the coupling, neither edge is a threefold level that lies clear of the other bands, so no split-off energy is given.", "The remaining notes are on the crystal's structure and ground state.", "Only estimates put some other structures of this formula higher, so one may still be lower. They rest partly on a stored DFT result in the DFT code's r²SCAN+rVV10, and partly on a structure that a learned potential relaxed, and DFT didn't."]}, "run_times": {"this_property": ["r²SCAN single point (32 atoms, 12 k-points): 23 s on 4 vCPUs (AMD EPYC).", "r²SCAN single point (32 atoms, 48 k-points): 13 s on 16 vCPUs (AMD EPYC).", "r²SCAN single point with band energies, 5 runs (32 atoms, 12 k-points): from 10 s (bands at 6 k-points) to 23 s (bands at 41 k-points) on 16 vCPUs (AMD EPYC), summing to 77 s.", "r²SCAN+SOC single point with band energies (32 atoms, 12 k-points, with a search for the band edges over many further k-points): 35 s on 16 vCPUs (AMD EPYC).", "Together these used 35 vCPU-minutes."]}}